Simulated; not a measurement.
{"formula": "Li2Ta4O11", "space_group": "R-3c", "property": "surface energy and band edges", "of": {"face": "(0 1 -1 2)", "terminations": ["Li, with O at 0.20 Å beneath it as cut", "O, with TaO at 0.78 Å beneath it as cut"]}, "method": {"name": "r²SCAN on a slab", "program": "dft"}, "notes": ["The cut breaks 10.1 Ta–O (1.97 to 2.03 Å) and 2.5 Li–O (2.16 Å) bonds per nm², for the two new faces together.", "The slab's two sides differ, so its energy and stress are their means, and any pair of numbers is in the order of the terminations.", "The slab is bare and stoichiometric. A learned potential (PET-OMat) chose its cut.", "The values leave out spin–orbit coupling.", "The remaining notes are on the crystal's structure and ground state.", "In a wide-gap oxide of Ti, V, Nb, Ta, Mo or W, the gap in r²SCAN is typically 0 to 15% below the measured edge of absorption, by our tests.", "With spin–orbit coupling a gap in r²SCAN is usually too narrow, so it needn't be nearer the real one than the gap without."], "caution": "Some of these results are doubtful; see the notes after them.", "values": {"mean_surface_energy_J_per_m2": null, "ionisation_energy_eV": null, "electron_affinity_eV": null}, "structure": {"cell": {"a": 6.219, "c": 36.579}, "sites": [["Li", "12c", 0, 0, 0.1476], ["Ta", "6b", 0, 0, 0], ["Ta", "18e", 0.3586, 0, 0.25], ["O", "12c", 0, 0, 0.0933], ["O", "18e", 0.756, 0, 0.25], ["O", "36f", 0.0575, 0.2872, 0.531]], "relaxed_in": "r²SCAN", "starting_structure": "a calculated one from the Materials Project", "slab": {"atoms": 102, "thickness_A": 15.5, "surface_cell": {"a": 6.22, "b": 12.71, "gamma": 90.0}}}, "ground_state": {"method": "r²SCAN", "program": "dft", "energy_above_hull_meV_per_atom": 31, "magnetic_order": "none"}, "notes_on_the_results": {"notes": ["As cut, the slab has an electric field inside, from a polar cut or from charge that passes between its sides, and it wasn't relaxed. Another termination of this face needn't have one. Such a field tilts a slab's levels, and makes its energy depend on its thickness. So its figures are unreliable, and none is given as a value."], "on_the_method": {"known_error": "None applies, since it gives no value."}}, "run_times": {"this_property": ["The learned potential PET-OMat, first guess at the structure, which DFT may not use (34 atoms): 10 s on 4 vCPUs (AMD EPYC).", "The learned potential PET-OMat, screening and relaxations of candidate slabs, 5 runs: from 2.3 min (at most 128 atoms, 1 face) to 10 min (at most 200 atoms, 5 faces) on 16 vCPUs (AMD EPYC), summing to 31 min.", "r²SCAN relaxation in a fixed cell, 4 runs (6 k-points, cell with vacuum): from 47 s (68 atoms, 8 steps) to 4.7 min (170 atoms, 13 steps) on 16 vCPUs (AMD EPYC), summing to 8.1 min.", "r²SCAN single point, 19 runs: from 12 s (68 atoms, 2 k-points, cell with vacuum) to 9.8 min (136 atoms, 54 k-points, cell with vacuum) on 16 vCPUs (AMD EPYC), summing to 38 min.", "r²SCAN single point, 3 runs (34 atoms): from 26 s (40 k-points) to 32 s (48 k-points) on 4 vCPUs (AMD EPYC), summing to 85 s.", "r²SCAN single point with band energies, 2 runs (8 k-points, cell with vacuum): 2.2 min (102 atoms, bands at 17 k-points) and 3.5 min (170 atoms, bands at 14 k-points) on 16 vCPUs (AMD EPYC).", "r²SCAN single point with band energies, 2 runs (34 atoms, bands at 1 k-point): 9 s (16 k-points) and 12 s (25 k-points) on 4 vCPUs (AMD EPYC).", "HSE06 single point (34 atoms, 16 k-points): 19 s on 16 vCPUs (AMD EPYC).", "HSE06 single point, 2 runs (2 k-points, cell with vacuum): 46 s (68 atoms) and 80 s (102 atoms) on 16 vCPUs (AMD EPYC).", "Together these used 23 vCPU-hours.", "These runs were for 6 cuts of its faces together."]}}